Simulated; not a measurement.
{"material": "In on AlN(0001)", "family": "contacts to nitride semiconductors", "design": {"semiconductor": "AlN", "face": "(0001)", "contact": "In"}, "name": "In on AlN(0001)", "semiconductor": "AlN", "semiconductor_face": "(0001)", "contact": "In", "contact_structure": "body-centred tetragonal", "contact_space_group": "I4/mmm", "spin": "none, so any magnetic order is left out", "terminating_element": null, "segregated_element": null, "method": "Periodic cells of alternating semiconductor and contact, each with two interfaces and its own orientation of the contact, which takes the strain. The learned potential PET-MAD chose each cell's endings and arrangement. Our DFT code then relaxed all but the semiconductor's middle in r²SCAN (PAW, 480 eV). A barrier joins r²SCAN's Fermi level to the bulk's HSE06 band edges through the electrostatic potential in that middle, with spin–orbit coupling in the valence edge. It is the named face's, and the interface energy is the mean of that face's and the opposite one's. The interface energy is against the bulk semiconductor and the strained contact, whose strain energy is the learned potential's, at the chemical potentials given, which are in the middle of any range that is left free, and against the pure element for any added atoms. That with no reservoir has each cell at the potentials that favour it least, of those that the two crystals allow. A relaxation has settled once its forces are under 0.12 eV/Å and the next step promises under 0.03 eV, or once they are under 0.35 eV/Å and two steps have gained under 0.03 eV.", "check_against_measurements": {"summary": "This method failed its comparison with measurements on such contacts. Against published electron barriers of 13 contacts on GaN and AlN, it was 1.16 eV off (root mean square), though studies of n-type and p-type layers differ by more than that among themselves. Within one study, the difference between two contacts was 1.00 eV off, which is worse than the 0.42 eV of predicting none. AlGaN₂, BN, most compounds and interface energies are unchecked. That comparison came before the search was made to favour stoichiometric faces, and a rerun of most of its cases was still worse than predicting none. The calculated gaps of GaN and AlN are 3.15 and 5.61 eV, against a measured 3.43 (Liu et al., MRS Proceedings) and 6.02 (Physical Review B 82, 075208, 2010). So these values are this method's, and aren't known to be a real contact's.", "properties": {}}, "notes": ["on this polar face the barrier is rough, as the potential's slope in the semiconductor's middle is followed in a straight line to the face", "every interface is clean and at 0 K; the search lets the outer 3 to 4 Å of each crystal mix, which for a reactive metal can take up most or all of the contact, as that may be only 11 Å thick", "the search is short and can miss the lowest arrangement, and the barriers have no image lowering or band bending", "the k-mesh is shifted to leave out the zone's centre, so states at a band's very edge aren't sampled; a negative barrier means that the Fermi level lies in the band, and its size is rough", "VASP supplied the band edges' small steps from the k-mesh to the true extrema, and the spin–orbit shift", "in choosing the cells, any more or less N than a stoichiometric face has was priced at whichever end of the semiconductor's range of chemical potentials favours it least", "the search could add or remove outer atoms, so the element that meets the contact needn't be the one that usually ends this face"], "caution": "Some of these results are doubtful; see the notes after them.", "electron_barrier_eV": 1.95, "hole_barrier_eV": 3.66, "hse06_band_gap_eV": 5.61, "interface_energy_J_per_m2": 1.65, "interface_energy_with_no_reservoir_J_per_m2": 1.65, "values_are": "means over the cells", "cells_without_a_result": 0, "barrier_standard_error_eV": 0.14, "barrier_standard_error_is": "from the 0.27 eV by which such a contact's cells usually scatter", "chemical_potentials_against_the_elements_eV": {"Al": -1.63, "N": -1.63, "In": 0.0}, "cells": [{"contact_face": "(101)", "contact_strains_percent": [2.5, -5.2], "area_angstrom2": 75.2, "formula": "Al81In41N81", "electron_barrier_eV": 1.91, "hole_barrier_eV": 3.69, "interface_energy_J_per_m2": 1.64, "rough_electron_barrier_at_the_opposite_face_eV": 3.54, "k_mesh": [4, 4, 1], "largest_force_eV_per_angstrom": 0.052, "relaxation_settled": true, "thickest_mixed_layer_angstrom": 0.0, "contact_atoms": 41, "contact_atoms_over_3.6_angstrom_from_the_semiconductors": 24, "structure_from_the_learned_potential": {"lattice_angstrom": [[-1.553, 8.069, 0.0], [-9.318, 0.0, 0.0], [-0.759, 1.216, 36.968]], "species": ["In", "In", "In", "In", "In", "In", "In", "In", "In", "In", "In", "In", "In", "In", "In", "In", "In", "N", "N", "N", "N", "N", "N", "N", "N", "N", "Al", "Al", "Al", "Al", "Al", "Al", "Al", "Al", "Al", "N", "N", "N", "N", "N", "N", "N", "N", "N", "Al", "Al", "Al", "Al", "Al", "Al", "Al", "Al", "Al", "N", "N", "N", "N", "N", "N", "N", "N", "N", "Al", "Al", "Al", "Al", "Al", "Al", "Al", "Al", "Al", "N", "N", "N", "N", "N", "N", "N", "N", "N", "Al", "Al", "Al", "Al", "Al", "Al", "Al", "Al", "Al", "N", "N", "N", "N", "N", "N", "N", "N", "N", "Al", "Al", "Al", "Al", "Al", "Al", "Al", "Al", "Al", "N", "N", "N", "N", "N", "N", "N", "N", "N", "Al", "Al", "Al", "Al", "Al", "Al", "Al", "Al", "Al", "N", "N", "N", "N", "N", "N", "N", "N", "N", "Al", "Al", "Al", "Al", "Al", "Al", "Al", "Al", "Al", "N", "N", "N", "N", "N", "N", "N", "N", "N", "Al", "Al", "Al", "Al", "Al", "Al", "Al", "Al", "Al", "N", "N", "N", "N", "N", "N", "N", "N", "N", "Al", "Al", "Al", "Al", "Al", "Al", "Al", "Al", "Al", "In", "In", "In", "In", "In", "In", "In", "In", "In", "In", "In", "In", "In", "In", "In", "In", "In", "In", "In", "In", "In", "In", "In", "In"], "cartesian_positions_angstrom": [[-6.222, 5.123, -15.62], [-2.898, 6.055, -15.643], [-5.516, 8.098, -15.599], [-0.742, 1.051, -15.586], [-3.475, 3.043, -15.474], [-9.509, 4.101, -15.612], [-8.93, 7.145, -15.413], [-6.759, 2.096, -15.53], [-3.103, 5.388, -12.487], [-6.211, 5.362, -12.48], [-9.322, 5.359, -12.48], [-7.741, 8.062, -12.475], [-9.316, 0.002, -12.475], [-4.675, 2.686, -12.468], [-1.564, 2.679, -12.474], [-3.106, -0.008, -12.467], [-7.778, 2.682, -12.471], [-3.106, 5.379, -10.243], [-6.212, 5.375, -10.242], [-7.768, 8.066, -10.236], [-9.319, 5.376, -10.238], [-0.002, -0.002, -10.234], [-3.109, -0.003, -10.232], [-4.659, 2.686, -10.232], [-7.765, 2.686, -10.232], [-1.554, 2.686, -10.231], [-4.658, 4.481, -9.665], [-6.214, 7.168, -9.662], [-3.107, 7.17, -9.661], [-7.765, 4.48, -9.664], [-9.32, 7.169, -9.663], [-1.555, 4.48, -9.664], [-6.213, 1.789, -9.659], [-3.106, 1.79, -9.658], [-9.319, 1.79, -9.659], [-6.213, 7.17, -7.764], [-3.107, 7.171, -7.764], [-4.659, 4.483, -7.766], [-9.318, 7.172, -7.765], [-7.765, 4.481, -7.765], [-1.553, 4.482, -7.765], [-6.211, 1.791, -7.762], [-9.318, 1.792, -7.762], [-3.106, 1.792, -7.761], [-6.212, 5.378, -7.172], [-3.106, 5.378, -7.172], [-3.107, -0.002, -7.171], [-9.318, 5.378, -7.172], [-7.765, 8.067, -7.171], [-4.659, 2.69, -7.171], [-0.001, -0.002, -7.172], [-7.764, 2.688, -7.171], [-1.553, 2.689, -7.171], [-7.765, 8.067, -5.272], [-7.764, 2.689, -5.273], [-9.318, 5.379, -5.273], [-4.659, 8.069, -5.273], [-4.66, 2.69, -5.272], [-6.213, 5.378, -5.273], [-0.002, -0.001, -5.273], [-1.553, 2.688, -5.272], [-3.105, 5.378, -5.273], [-9.319, 7.172, -4.681], [-9.317, 1.792, -4.681], [-1.552, 4.481, -4.681], [-6.211, 7.171, -4.681], [-6.212, 1.791, -4.681], [-7.766, 4.482, -4.68], [-3.107, 7.171, -4.68], [-3.107, 1.793, -4.681], [-4.659, 4.483, -4.68], [-9.318, 7.173, -2.781], [-9.318, 1.793, -2.781], [-1.553, 4.483, -2.781], [-6.212, 7.173, -2.781], [-6.212, 1.793, -2.781], [-7.765, 4.483, -2.781], [-3.106, 7.173, -2.781], [-3.106, 1.793, -2.781], [-4.659, 4.483, -2.781], [-7.765, 8.069, -2.193], [-7.765, 2.69, -2.193], [-9.318, 5.38, -2.193], [-4.659, 8.069, -2.193], [-4.659, 2.69, -2.193], [-6.212, 5.38, -2.193], [0.0, 0.0, -2.193], [-1.553, 2.69, -2.193], [-3.106, 5.38, -2.193], [-7.765, 8.069, -0.294], [-7.765, 2.69, -0.294], [-9.318, 5.38, -0.294], [-4.659, 8.069, -0.294], [-4.659, 2.69, -0.294], [-6.212, 5.38, -0.294], [0.0, 0.0, -0.294], [-1.553, 2.69, -0.294], [-3.106, 5.38, -0.294], [-9.318, 7.173, 0.294], [-9.318, 1.793, 0.294], [-1.553, 4.483, 0.294], [-6.212, 7.173, 0.294], [-6.212, 1.793, 0.294], [-7.765, 4.483, 0.294], [-3.106, 7.173, 0.294], [-3.106, 1.793, 0.294], [-4.659, 4.483, 0.294], [-9.318, 7.173, 2.193], [-9.318, 1.793, 2.193], [-1.553, 4.483, 2.193], [-6.212, 7.173, 2.193], [-6.212, 1.793, 2.193], [-7.765, 4.483, 2.193], [-3.106, 7.173, 2.193], [-3.106, 1.793, 2.193], [-4.659, 4.483, 2.193], [-7.765, 8.069, 2.781], [-7.765, 2.69, 2.781], [-9.318, 5.38, 2.781], [-4.659, 8.069, 2.781], [-4.659, 2.69, 2.781], [-6.212, 5.38, 2.781], [0.0, 0.0, 2.781], [-1.553, 2.69, 2.781], [-3.106, 5.38, 2.781], [-7.766, 8.069, 4.696], [-7.768, 2.69, 4.694], [-9.32, 5.379, 4.696], [-4.657, 8.069, 4.696], [-4.659, 2.689, 4.696], [-6.213, 5.38, 4.695], [-0.0, -0.001, 4.696], [-1.553, 2.691, 4.697], [-3.108, 5.379, 4.696], [-9.319, 7.172, 5.259], [-9.318, 1.792, 5.259], [-1.556, 4.484, 5.261], [-6.21, 7.174, 5.256], [-6.214, 1.794, 5.256], [-7.767, 4.483, 5.256], [-3.104, 7.172, 5.261], [-3.105, 1.794, 5.258], [-4.66, 4.484, 5.257], [-7.77, 4.481, 7.177], [-6.206, 7.174, 7.178], [-6.215, 1.793, 7.178], [-4.663, 4.485, 7.181], [-3.105, 1.795, 7.183], [-9.318, 7.17, 7.183], [-1.561, 4.483, 7.187], [-3.099, 7.172, 7.188], [-9.318, 1.79, 7.185], [-7.761, 8.068, 7.719], [-4.662, 2.692, 7.721], [-3.099, 0.002, 7.724], [-6.22, 5.381, 7.722], [-9.322, 5.376, 7.727], [-7.767, 2.691, 7.729], [-1.551, 2.69, 7.732], [-3.114, 5.38, 7.737], [-10.865, 8.069, 7.738], [-7.75, 8.067, 9.644], [-4.666, 2.692, 9.647], [-6.237, 5.388, 9.651], [-3.086, 0.009, 9.659], [-9.334, 5.37, 9.658], [-7.763, 2.688, 9.666], [-1.549, 2.694, 9.667], [-3.133, 5.378, 9.685], [-10.849, 8.063, 9.687], [-6.21, 1.789, 10.204], [-3.11, 1.804, 10.207], [-6.204, 7.174, 10.209], [-9.288, 7.16, 10.224], [-4.692, 4.477, 10.238], [-7.781, 4.483, 10.228], [-1.565, 4.48, 10.23], [-9.319, 1.804, 10.241], [-3.097, 7.175, 10.242], [-8.894, 3.395, 12.883], [-5.166, 7.432, 12.896], [-2.19, 5.489, 12.925], [-5.871, 4.436, 12.883], [-0.624, 0.515, 12.904], [-8.504, 6.53, 12.916], [-3.233, 2.574, 12.919], [-6.24, 1.376, 12.985], [-9.292, 3.498, 15.82], [-0.244, 0.413, 15.838], [-2.682, 5.55, 15.836], [-5.28, 7.555, 15.85], [-5.804, 4.483, 15.844], [-8.416, 6.458, 15.852], [-3.068, 2.485, 15.84], [-6.483, 1.471, 15.897], [-6.504, -0.082, 18.686], [-5.31, 5.966, 18.651], [-1.972, 6.971, 18.618], [-8.598, 4.941, 18.611], [-5.866, 2.932, 18.655], [-3.123, 0.927, 18.6], [-2.626, 3.966, 18.626], [0.138, 1.936, 18.636]]}, "structure_relaxed_in_r2scan": {"lattice_angstrom": [[-1.553, 8.069, 0.0], [-9.318, 0.0, 0.0], [-0.808, 1.171, 36.812]], "species": ["In", "In", "In", "In", "In", "In", "In", "In", "In", "In", "In", "In", "In", "In", "In", "In", "In", "N", "N", "N", "N", "N", "N", "N", "N", "N", "Al", "Al", "Al", "Al", "Al", "Al", "Al", "Al", "Al", "N", "N", "N", "N", "N", "N", "N", "N", "N", "Al", "Al", "Al", "Al", "Al", "Al", "Al", "Al", "Al", "N", "N", "N", "N", "N", "N", "N", "N", "N", "Al", "Al", "Al", "Al", "Al", "Al", "Al", "Al", "Al", "N", "N", "N", "N", "N", "N", "N", "N", "N", "Al", "Al", "Al", "Al", "Al", "Al", "Al", "Al", "Al", "N", "N", "N", "N", "N", "N", "N", "N", "N", "Al", "Al", "Al", "Al", "Al", "Al", "Al", "Al", "Al", "N", "N", "N", "N", "N", "N", "N", "N", "N", "Al", "Al", "Al", "Al", "Al", "Al", "Al", "Al", "Al", "N", "N", "N", "N", "N", "N", "N", "N", "N", "Al", "Al", "Al", "Al", "Al", "Al", "Al", "Al", "Al", "N", "N", "N", "N", "N", "N", "N", "N", "N", "Al", "Al", "Al", "Al", "Al", "Al", "Al", "Al", "Al", "N", "N", "N", "N", "N", "N", "N", "N", "N", "Al", "Al", "Al", "Al", "Al", "Al", "Al", "Al", "Al", "In", "In", "In", "In", "In", "In", "In", "In", "In", "In", "In", "In", "In", "In", "In", "In", "In", "In", "In", "In", "In", "In", "In", "In"], "cartesian_positions_angstrom": [[-6.255, 5.061, -15.595], [-2.952, 5.982, -15.577], [-5.539, 8.031, -15.542], [-0.771, 0.957, -15.468], [-3.583, 2.983, -15.484], [-9.614, 4.022, -15.406], [-8.889, 7.064, -15.399], [-6.886, 2.075, -15.572], [-3.108, 5.419, -12.467], [-6.202, 5.363, -12.48], [-9.327, 5.369, -12.471], [-7.76, 8.072, -12.466], [-9.333, 0.002, -12.451], [-4.646, 2.705, -12.468], [-1.562, 2.696, -12.453], [-3.111, 0.015, -12.458], [-7.754, 2.658, -12.457], [-3.105, 5.386, -10.215], [-6.21, 5.38, -10.228], [-7.763, 8.068, -10.218], [-9.316, 5.38, -10.225], [0.002, 0.007, -10.208], [-3.105, 0.004, -10.216], [-4.656, 2.691, -10.221], [-7.761, 2.689, -10.212], [-1.552, 2.693, -10.212], [-4.657, 4.486, -9.661], [-6.21, 7.172, -9.66], [-3.105, 7.177, -9.654], [-7.761, 4.484, -9.662], [-9.316, 7.174, -9.658], [-1.554, 4.488, -9.657], [-6.208, 1.793, -9.657], [-3.105, 1.796, -9.655], [-9.315, 1.798, -9.651], [-6.21, 7.173, -7.75], [-3.106, 7.176, -7.746], [-4.658, 4.484, -7.751], [-9.316, 7.173, -7.749], [-7.764, 4.486, -7.751], [-1.551, 4.485, -7.748], [-6.21, 1.794, -7.748], [-9.316, 1.796, -7.744], [-3.105, 1.796, -7.747], [-6.21, 5.381, -7.173], [-3.105, 5.382, -7.173], [-3.106, 0.002, -7.171], [-9.316, 5.381, -7.172], [-7.762, 8.07, -7.173], [-4.658, 2.692, -7.172], [0.002, 0.001, -7.172], [-7.762, 2.692, -7.173], [-1.552, 2.692, -7.171], [-7.764, 8.07, -5.266], [-7.763, 2.691, -5.265], [-9.316, 5.38, -5.265], [-4.658, 8.07, -5.264], [-4.658, 2.691, -5.265], [-6.211, 5.381, -5.266], [0.001, 0.001, -5.265], [-1.553, 2.691, -5.264], [-3.106, 5.38, -5.266], [-9.317, 7.174, -4.686], [-9.317, 1.794, -4.687], [-1.552, 4.484, -4.686], [-6.211, 7.174, -4.686], [-6.211, 1.794, -4.687], [-7.764, 4.484, -4.686], [-3.105, 7.174, -4.687], [-3.106, 1.794, -4.686], [-4.658, 4.484, -4.686], [-9.318, 7.173, -2.781], [-9.318, 1.793, -2.781], [-1.553, 4.483, -2.781], [-6.212, 7.173, -2.781], [-6.212, 1.793, -2.781], [-7.765, 4.483, -2.781], [-3.106, 7.173, -2.781], [-3.106, 1.793, -2.781], [-4.659, 4.483, -2.781], [-7.765, 8.069, -2.193], [-7.765, 2.69, -2.193], [-9.318, 5.38, -2.193], [-4.659, 8.069, -2.193], [-4.659, 2.69, -2.193], [-6.212, 5.38, -2.193], [0.0, 0.0, -2.193], [-1.553, 2.69, -2.193], [-3.106, 5.38, -2.193], [-7.765, 8.069, -0.294], [-7.765, 2.69, -0.294], [-9.318, 5.38, -0.294], [-4.659, 8.069, -0.294], [-4.659, 2.69, -0.294], [-6.212, 5.38, -0.294], [0.0, 0.0, -0.294], [-1.553, 2.69, -0.294], [-3.106, 5.38, -0.294], [-9.318, 7.173, 0.294], [-9.318, 1.793, 0.294], [-1.553, 4.483, 0.294], [-6.212, 7.173, 0.294], [-6.212, 1.793, 0.294], [-7.765, 4.483, 0.294], [-3.106, 7.173, 0.294], [-3.106, 1.793, 0.294], [-4.659, 4.483, 0.294], [-9.318, 7.173, 2.193], [-9.318, 1.793, 2.193], [-1.553, 4.483, 2.193], [-6.212, 7.173, 2.193], [-6.212, 1.793, 2.193], [-7.765, 4.483, 2.193], [-3.106, 7.173, 2.193], [-3.106, 1.793, 2.193], [-4.659, 4.483, 2.193], [-7.765, 8.069, 2.781], [-7.765, 2.69, 2.781], [-9.318, 5.38, 2.781], [-4.659, 8.069, 2.781], [-4.659, 2.69, 2.781], [-6.212, 5.38, 2.781], [0.0, 0.0, 2.781], [-1.553, 2.69, 2.781], [-3.106, 5.38, 2.781], [-7.762, 8.068, 4.687], [-7.766, 2.688, 4.685], [-9.32, 5.379, 4.687], [-4.655, 8.068, 4.689], [-4.657, 2.69, 4.688], [-6.212, 5.379, 4.686], [-0.0, -0.001, 4.687], [-1.553, 2.69, 4.688], [-3.108, 5.381, 4.688], [-9.317, 7.173, 5.264], [-9.318, 1.792, 5.267], [-1.557, 4.483, 5.265], [-6.207, 7.171, 5.267], [-6.211, 1.793, 5.261], [-7.766, 4.482, 5.262], [-3.103, 7.172, 5.273], [-3.104, 1.792, 5.268], [-4.66, 4.483, 5.269], [-7.769, 4.482, 7.165], [-6.201, 7.17, 7.176], [-6.212, 1.792, 7.164], [-4.664, 4.483, 7.179], [-3.104, 1.789, 7.177], [-9.315, 7.174, 7.17], [-1.564, 4.482, 7.172], [-3.097, 7.171, 7.188], [-9.317, 1.792, 7.175], [-7.757, 8.069, 7.739], [-4.661, 2.686, 7.747], [-3.097, -0.002, 7.763], [-6.222, 5.376, 7.756], [-9.324, 5.377, 7.739], [-7.763, 2.691, 7.747], [-1.551, 2.691, 7.753], [-3.113, 5.377, 7.765], [-10.861, 8.072, 7.762], [-7.743, 8.067, 9.643], [-4.664, 2.682, 9.655], [-6.241, 5.374, 9.673], [-3.085, -0.001, 9.687], [-9.339, 5.377, 9.637], [-7.757, 2.69, 9.654], [-1.55, 2.696, 9.663], [-3.129, 5.375, 9.692], [-10.844, 8.076, 9.688], [-6.214, 1.786, 10.246], [-3.102, 1.805, 10.257], [-6.207, 7.166, 10.26], [-9.282, 7.159, 10.247], [-4.691, 4.466, 10.267], [-7.803, 4.48, 10.284], [-1.551, 4.481, 10.277], [-9.313, 1.822, 10.281], [-3.082, 7.174, 10.289], [-8.945, 3.503, 12.818], [-5.414, 7.387, 12.996], [-2.309, 5.43, 12.942], [-5.585, 4.391, 12.961], [-0.592, 0.466, 12.917], [-8.498, 6.563, 12.881], [-3.186, 2.345, 12.957], [-6.464, 1.482, 13.002], [-9.28, 3.504, 15.733], [-0.197, 0.421, 15.811], [-2.689, 5.612, 15.837], [-5.203, 7.629, 15.874], [-5.916, 4.589, 15.848], [-8.436, 6.477, 15.798], [-3.144, 2.592, 15.811], [-6.371, 1.492, 15.891], [-6.434, -0.112, 18.59], [-5.278, 5.951, 18.591], [-1.946, 6.989, 18.634], [-8.715, 4.976, 18.544], [-5.85, 2.908, 18.6], [-3.056, 0.944, 18.546], [-2.633, 3.969, 18.579], [0.169, 1.964, 18.561]]}}, {"contact_face": "(101)", "contact_strains_percent": [4.2, -5.2], "area_angstrom2": 66.8, "formula": "Al72In43N72", "electron_barrier_eV": 1.98, "hole_barrier_eV": 3.63, "interface_energy_J_per_m2": 1.7, "rough_electron_barrier_at_the_opposite_face_eV": 3.48, "k_mesh": [4, 4, 1], "largest_force_eV_per_angstrom": 0.063, "relaxation_settled": true, "thickest_mixed_layer_angstrom": 0.0, "contact_atoms": 43, "contact_atoms_over_3.6_angstrom_from_the_semiconductors": 28, "structure_from_the_learned_potential": {"lattice_angstrom": [[-6.212, 0.0, 0.0], [3.106, -10.759, 0.0], [-2.095, -2.601, 39.547]], "species": ["In", "In", "In", "In", "In", "In", "In", "In", "In", "In", "In", "In", "In", "In", "In", "N", "N", "N", "N", "N", "N", "N", "N", "Al", "Al", "Al", "Al", "Al", "Al", "Al", "Al", "N", "N", "N", "N", "N", "N", "N", "N", "Al", "Al", "Al", "Al", "Al", "Al", "Al", "Al", "N", "N", "N", "N", "N", "N", "N", "N", "Al", "Al", "Al", "Al", "Al", "Al", "Al", "Al", "N", "N", "N", "N", "N", "N", "N", "N", "Al", "Al", "Al", "Al", "Al", "Al", "Al", "Al", "N", "N", "N", "N", "N", "N", "N", "N", "Al", "Al", "Al", "Al", "Al", "Al", "Al", "Al", "N", "N", "N", "N", "N", "N", "N", "N", "Al", "Al", "Al", "Al", "Al", "Al", "Al", "Al", "N", "N", "N", "N", "N", "N", "N", "N", "Al", "Al", "Al", "Al", "Al", "Al", "Al", "Al", "N", "N", "N", "N", "N", "N", "N", "N", "Al", "Al", "Al", "Al", "Al", "Al", "Al", "Al", "N", "N", "N", "N", "N", "N", "N", "N", "Al", "Al", "Al", "Al", "Al", "Al", "Al", "Al", "In", "In", "In", "In", "In", "In", "In", "In", "In", "In", "In", "In", "In", "In", "In", "In", "In", "In", "In", "In", "In", "In", "In", "In", "In", "In", "In", "In"], "cartesian_positions_angstrom": [[-1.6, -2.928, -15.61], [1.476, -7.585, -15.642], [-1.649, -9.047, -15.677], [-4.746, -1.362, -15.508], [1.488, -10.629, -15.443], [1.511, -4.496, -15.422], [-1.599, -5.991, -15.374], [-1.551, -8.104, -12.495], [1.553, -8.058, -12.488], [-4.659, -2.69, -12.484], [-1.557, -2.702, -12.475], [-0.004, -10.763, -12.482], [3.099, -10.765, -12.469], [-3.117, -5.385, -12.467], [-0.008, -5.383, -12.466], [1.551, -8.071, -10.246], [-1.555, -8.074, -10.246], [-4.661, -2.693, -10.241], [-1.555, -2.694, -10.239], [0.0, -10.762, -10.238], [-3.107, -5.383, -10.232], [-3.108, -10.763, -10.232], [-0.002, -5.382, -10.232], [-0.002, -8.968, -9.668], [-3.108, -8.968, -9.666], [-3.108, -3.589, -9.663], [-0.002, -3.588, -9.662], [-4.659, -0.9, -9.663], [-1.555, -0.901, -9.662], [1.551, -6.281, -9.661], [-1.554, -6.284, -9.662], [-0.0, -8.968, -7.767], [-3.106, -3.588, -7.764], [-3.107, -8.967, -7.766], [-0.001, -3.588, -7.764], [-4.659, -0.898, -7.765], [-1.554, -0.898, -7.764], [1.552, -6.278, -7.764], [-1.553, -6.279, -7.764], [-3.106, -10.76, -7.174], [-0.001, -5.381, -7.173], [-0.0, -10.76, -7.173], [1.552, -8.071, -7.173], [-1.554, -8.072, -7.173], [-3.106, -5.382, -7.173], [-4.659, -2.691, -7.172], [-1.554, -2.691, -7.172], [-1.553, -8.071, -5.274], [-3.106, -5.381, -5.274], [-4.66, -2.691, -5.274], [1.552, -8.071, -5.274], [-0.0, -5.381, -5.274], [-1.554, -2.692, -5.274], [-3.106, -0.001, -5.274], [-0.0, -0.001, -5.274], [-3.106, -8.967, -4.682], [1.552, -6.278, -4.682], [-0.001, -3.588, -4.681], [-0.001, -8.967, -4.681], [-1.554, -6.278, -4.682], [-3.107, -3.588, -4.681], [-4.659, -0.898, -4.682], [-1.553, -0.898, -4.682], [-3.106, -8.966, -2.781], [1.553, -6.276, -2.781], [0.0, -3.586, -2.781], [0.0, -8.966, -2.781], [-1.553, -6.276, -2.781], [-3.106, -3.586, -2.781], [-4.659, -0.897, -2.781], [-1.553, -0.897, -2.781], [-1.553, -8.069, -2.193], [-3.106, -5.38, -2.193], [-4.659, -2.69, -2.193], [1.553, -8.069, -2.193], [0.0, -5.38, -2.193], [-1.553, -2.69, -2.193], [-3.106, 0.0, -2.193], [0.0, 0.0, -2.193], [-1.553, -8.069, -0.294], [-3.106, -5.38, -0.294], [-4.659, -2.69, -0.294], [1.553, -8.069, -0.294], [0.0, -5.38, -0.294], [-1.553, -2.69, -0.294], [-3.106, 0.0, -0.294], [0.0, 0.0, -0.294], [-3.106, -8.966, 0.294], [1.553, -6.276, 0.294], [0.0, -3.586, 0.294], [0.0, -8.966, 0.294], [-1.553, -6.276, 0.294], [-3.106, -3.586, 0.294], [-4.659, -0.897, 0.294], [-1.553, -0.897, 0.294], [-3.106, -8.966, 2.193], [1.553, -6.276, 2.193], [0.0, -3.586, 2.193], [0.0, -8.966, 2.193], [-1.553, -6.276, 2.193], [-3.106, -3.586, 2.193], [-4.659, -0.897, 2.193], [-1.553, -0.897, 2.193], [-1.553, -8.069, 2.781], [-3.106, -5.38, 2.781], [-4.659, -2.69, 2.781], [1.553, -8.069, 2.781], [0.0, -5.38, 2.781], [-1.553, -2.69, 2.781], [-3.106, 0.0, 2.781], [0.0, 0.0, 2.781], [-1.551, -8.07, 4.695], [-3.108, -5.378, 4.695], [-4.657, -2.69, 4.693], [1.554, -8.07, 4.694], [-0.001, -5.378, 4.694], [-1.551, -2.69, 4.696], [-3.107, -0.001, 4.695], [-0.001, -0.0, 4.694], [-3.104, -8.967, 5.254], [1.551, -6.276, 5.254], [0.003, -3.585, 5.257], [0.002, -8.967, 5.254], [-1.554, -6.275, 5.252], [-3.105, -3.584, 5.256], [-4.661, -0.897, 5.256], [-1.554, -0.896, 5.257], [-1.556, -6.274, 7.175], [-3.1, -8.968, 7.178], [-1.557, -0.894, 7.183], [-4.663, -0.896, 7.182], [0.007, -8.965, 7.18], [1.547, -6.276, 7.179], [-3.101, -3.583, 7.18], [0.008, -3.585, 7.184], [-3.11, -5.378, 7.721], [-1.548, -8.067, 7.718], [1.562, -8.068, 7.723], [-3.113, 0.001, 7.727], [-1.546, -2.688, 7.726], [-0.006, -5.378, 7.726], [-0.004, -0.0, 7.73], [-4.651, -2.687, 7.733], [-3.123, -5.378, 9.645], [-1.534, -8.07, 9.648], [-1.534, -2.688, 9.658], [-0.022, -10.752, 9.662], [1.578, -8.066, 9.664], [-0.017, -0.001, 9.671], [-0.022, -5.376, 9.666], [-4.636, -2.69, 9.68], [0.011, -8.961, 10.208], [1.545, -6.273, 10.214], [-1.579, -6.274, 10.222], [-1.574, -0.898, 10.224], [-3.081, -3.594, 10.229], [-3.08, -8.959, 10.22], [0.011, -3.586, 10.225], [-4.675, -0.892, 10.246], [-2.385, -10.13, 12.888], [0.657, -2.401, 12.897], [-2.355, -7.083, 12.875], [0.875, -5.47, 12.9], [-2.45, -0.958, 12.929], [-2.283, -4.03, 12.927], [0.699, -8.598, 12.955], [-1.837, -10.162, 15.803], [-4.959, -2.452, 15.794], [-1.852, -7.104, 15.785], [1.283, -5.507, 15.828], [-1.858, -0.92, 15.812], [-1.829, -4.03, 15.823], [1.278, -8.584, 15.821], [-0.164, -7.048, 18.463], [-3.255, -8.59, 18.467], [-0.163, -10.122, 18.492], [-0.168, -0.903, 18.488], [-3.264, -2.45, 18.431], [-0.145, -3.978, 18.486], [-3.264, -5.522, 18.545], [1.273, -7.08, 21.279], [-1.833, -8.63, 21.272], [1.315, -10.128, 21.245], [-4.878, -0.962, 21.23], [-1.816, -2.482, 21.197], [-4.922, -4.015, 21.292], [-1.78, -5.564, 21.31]]}, "structure_relaxed_in_r2scan": {"lattice_angstrom": [[-6.212, 0.0, 0.0], [3.106, -10.759, 0.0], [-1.394, -3.548, 39.193]], "species": ["In", "In", "In", "In", "In", "In", "In", "In", "In", "In", "In", "In", "In", "In", "In", "N", "N", "N", "N", "N", "N", "N", "N", "Al", "Al", "Al", "Al", "Al", "Al", "Al", "Al", "N", "N", "N", "N", "N", "N", "N", "N", "Al", "Al", "Al", "Al", "Al", "Al", "Al", "Al", "N", "N", "N", "N", "N", "N", "N", "N", "Al", "Al", "Al", "Al", "Al", "Al", "Al", "Al", "N", "N", "N", "N", "N", "N", "N", "N", "Al", "Al", "Al", "Al", "Al", "Al", "Al", "Al", "N", "N", "N", "N", "N", "N", "N", "N", "Al", "Al", "Al", "Al", "Al", "Al", "Al", "Al", "N", "N", "N", "N", "N", "N", "N", "N", "Al", "Al", "Al", "Al", "Al", "Al", "Al", "Al", "N", "N", "N", "N", "N", "N", "N", "N", "Al", "Al", "Al", "Al", "Al", "Al", "Al", "Al", "N", "N", "N", "N", "N", "N", "N", "N", "Al", "Al", "Al", "Al", "Al", "Al", "Al", "Al", "N", "N", "N", "N", "N", "N", "N", "N", "Al", "Al", "Al", "Al", "Al", "Al", "Al", "Al", "In", "In", "In", "In", "In", "In", "In", "In", "In", "In", "In", "In", "In", "In", "In", "In", "In", "In", "In", "In", "In", "In", "In", "In", "In", "In", "In", "In"], "cartesian_positions_angstrom": [[-1.583, -2.95, -15.67], [1.546, -7.642, -15.66], [-1.456, -9.066, -15.576], [-4.884, -1.391, -15.367], [1.499, -10.664, -15.096], [1.559, -4.561, -15.149], [-1.653, -6.007, -15.134], [-1.533, -8.127, -12.468], [1.562, -8.016, -12.492], [-4.671, -2.661, -12.453], [-1.557, -2.717, -12.484], [-0.022, -10.781, -12.446], [3.129, -10.749, -12.463], [-3.105, -5.388, -12.45], [-0.002, -5.378, -12.452], [1.557, -8.07, -10.23], [-1.549, -8.07, -10.222], [-4.659, -2.69, -10.218], [-1.553, -2.69, -10.22], [0.006, -10.76, -10.214], [-3.102, -5.378, -10.216], [-3.103, -10.76, -10.218], [0.004, -5.381, -10.216], [0.007, -8.964, -9.661], [-3.105, -8.965, -9.663], [-3.102, -3.584, -9.658], [-0.003, -3.586, -9.659], [-4.657, -0.896, -9.653], [-1.548, -0.902, -9.658], [1.556, -6.281, -9.659], [-1.549, -6.28, -9.658], [0.003, -8.966, -7.752], [-3.105, -3.587, -7.749], [-3.104, -8.966, -7.752], [0.002, -3.588, -7.75], [-4.656, -0.898, -7.748], [-1.55, -0.898, -7.749], [1.555, -6.278, -7.751], [-1.551, -6.277, -7.751], [-3.104, -10.759, -7.172], [0.002, -5.38, -7.172], [0.004, -10.759, -7.172], [1.556, -8.07, -7.172], [-1.551, -8.07, -7.173], [-3.104, -5.38, -7.172], [-4.658, -2.691, -7.171], [-1.551, -2.69, -7.172], [-1.552, -8.069, -5.267], [-3.105, -5.379, -5.266], [-4.658, -2.689, -5.265], [1.554, -8.069, -5.266], [0.001, -5.379, -5.266], [-1.552, -2.689, -5.266], [-3.105, 0.001, -5.266], [0.001, 0.001, -5.266], [-3.105, -8.966, -4.686], [1.554, -6.276, -4.686], [0.001, -3.586, -4.686], [0.001, -8.966, -4.686], [-1.552, -6.276, -4.686], [-3.105, -3.586, -4.686], [-4.658, -0.896, -4.686], [-1.552, -0.896, -4.686], [-3.106, -8.966, -2.781], [1.553, -6.276, -2.781], [0.0, -3.586, -2.781], [0.0, -8.966, -2.781], [-1.553, -6.276, -2.781], [-3.106, -3.586, -2.781], [-4.659, -0.897, -2.781], [-1.553, -0.897, -2.781], [-1.553, -8.069, -2.193], [-3.106, -5.38, -2.193], [-4.659, -2.69, -2.193], [1.553, -8.069, -2.193], [0.0, -5.38, -2.193], [-1.553, -2.69, -2.193], [-3.106, 0.0, -2.193], [0.0, 0.0, -2.193], [-1.553, -8.069, -0.294], [-3.106, -5.38, -0.294], [-4.659, -2.69, -0.294], [1.553, -8.069, -0.294], [0.0, -5.38, -0.294], [-1.553, -2.69, -0.294], [-3.106, 0.0, -0.294], [0.0, 0.0, -0.294], [-3.106, -8.966, 0.294], [1.553, -6.276, 0.294], [0.0, -3.586, 0.294], [0.0, -8.966, 0.294], [-1.553, -6.276, 0.294], [-3.106, -3.586, 0.294], [-4.659, -0.897, 0.294], [-1.553, -0.897, 0.294], [-3.106, -8.966, 2.193], [1.553, -6.276, 2.193], [0.0, -3.586, 2.193], [0.0, -8.966, 2.193], [-1.553, -6.276, 2.193], [-3.106, -3.586, 2.193], [-4.659, -0.897, 2.193], [-1.553, -0.897, 2.193], [-1.553, -8.069, 2.781], [-3.106, -5.38, 2.781], [-4.659, -2.69, 2.781], [1.553, -8.069, 2.781], [0.0, -5.38, 2.781], [-1.553, -2.69, 2.781], [-3.106, 0.0, 2.781], [0.0, 0.0, 2.781], [-1.554, -8.069, 4.689], [-3.11, -5.379, 4.688], [-4.66, -2.688, 4.686], [1.553, -8.067, 4.686], [-0.003, -5.378, 4.686], [-1.553, -2.688, 4.687], [-3.11, 0.002, 4.688], [-0.004, 0.002, 4.686], [-3.108, -8.966, 5.268], [1.547, -6.276, 5.269], [0.0, -3.587, 5.267], [0.001, -8.964, 5.267], [-1.556, -6.275, 5.267], [-3.107, -3.585, 5.263], [-4.665, -0.895, 5.267], [-1.557, -0.894, 5.267], [-1.561, -6.274, 7.174], [-3.108, -8.967, 7.177], [-1.564, -0.893, 7.175], [-4.672, -0.896, 7.174], [0.006, -8.963, 7.173], [1.539, -6.276, 7.18], [-3.105, -3.583, 7.166], [0.004, -3.587, 7.175], [-3.118, -5.375, 7.745], [-1.551, -8.07, 7.746], [1.557, -8.066, 7.765], [-3.122, 0.004, 7.75], [-1.55, -2.688, 7.747], [-0.014, -5.376, 7.764], [-0.012, 0.001, 7.763], [-4.654, -2.688, 7.754], [-3.132, -5.371, 9.645], [-1.539, -8.073, 9.646], [-1.539, -2.683, 9.65], [-0.039, -10.745, 9.658], [1.572, -8.059, 9.689], [-0.029, -0.0, 9.682], [-0.035, -5.37, 9.688], [-4.636, -2.689, 9.667], [0.006, -8.958, 10.262], [1.54, -6.256, 10.276], [-1.597, -6.28, 10.253], [-1.594, -0.897, 10.261], [-3.081, -3.586, 10.261], [-3.081, -8.956, 10.288], [0.009, -3.565, 10.28], [-4.683, -0.898, 10.288], [-2.57, -10.056, 12.965], [0.579, -2.415, 12.882], [-2.246, -6.962, 12.878], [0.987, -5.556, 12.977], [-2.557, -0.891, 12.885], [-2.388, -3.917, 12.978], [0.476, -8.587, 13.022], [-1.997, -10.169, 15.844], [-5.184, -2.472, 15.742], [-2.084, -7.119, 15.754], [1.05, -5.509, 15.878], [-2.183, -0.967, 15.768], [-1.97, -4.048, 15.872], [1.162, -8.622, 15.834], [-0.258, -7.012, 18.326], [-3.265, -8.498, 18.412], [-0.21, -10.04, 18.453], [-0.331, -0.827, 18.366], [-3.402, -2.397, 18.304], [-0.197, -3.872, 18.455], [-3.317, -5.43, 18.48], [1.52, -7.156, 21.057], [-1.487, -8.678, 21.296], [1.76, -10.203, 21.064], [-4.54, -0.986, 20.886], [-1.6, -2.529, 21.155], [-4.557, -4.074, 21.212], [-1.361, -5.592, 20.963]]}}, {"contact_face": "(112)", "contact_strains_percent": [0.4, -6.4], "area_angstrom2": 58.5, "formula": "Al63In30N63", "electron_barrier_eV": 2.05, "hole_barrier_eV": 3.56, "interface_energy_J_per_m2": 1.63, "rough_electron_barrier_at_the_opposite_face_eV": 3.51, "k_mesh": [6, 4, 1], "largest_force_eV_per_angstrom": 0.051, "relaxation_settled": true, "thickest_mixed_layer_angstrom": 0.0, "contact_atoms": 30, "contact_atoms_over_3.6_angstrom_from_the_semiconductors": 16, "structure_from_the_learned_potential": {"lattice_angstrom": [[0.0, 5.38, 0.0], [-10.871, -2.69, 0.0], [0.116, 1.225, 36.2]], "species": ["In", "In", "In", "In", "In", "In", "In", "N", "N", "N", "N", "N", "N", "N", "Al", "Al", "Al", "Al", "Al", "Al", "Al", "N", "N", "N", "N", "N", "N", "N", "Al", "Al", "Al", "Al", "Al", "Al", "Al", "N", "N", "N", "N", "N", "N", "N", "Al", "Al", "Al", "Al", "Al", "Al", "Al", "N", "N", "N", "N", "N", "N", "N", "Al", "Al", "Al", "Al", "Al", "Al", "Al", "N", "N", "N", "N", "N", "N", "N", "Al", "Al", "Al", "Al", "Al", "Al", "Al", "N", "N", "N", "N", "N", "N", "N", "Al", "Al", "Al", "Al", "Al", "Al", "Al", "N", "N", "N", "N", "N", "N", "N", "Al", "Al", "Al", "Al", "Al", "Al", "Al", "N", "N", "N", "N", "N", "N", "N", "Al", "Al", "Al", "Al", "Al", "Al", "Al", "N", "N", "N", "N", "N", "N", "N", "Al", "Al", "Al", "Al", "Al", "Al", "Al", "In", "In", "In", "In", "In", "In", "In", "In", "In", "In", "In", "In", "In", "In", "In", "In", "In", "In", "In", "In", "In", "In", "In"], "cartesian_positions_angstrom": [[-1.554, 2.612, -12.464], [-10.878, -2.693, -12.46], [-9.327, 0.058, -12.459], [-7.722, 2.67, -12.478], [-3.148, -0.009, -12.468], [-4.669, 2.699, -12.498], [-6.214, -0.019, -12.508], [-10.873, 2.687, -10.232], [-1.553, 2.686, -10.231], [-9.32, -0.003, -10.227], [-4.658, 2.685, -10.255], [-6.215, -0.005, -10.261], [-7.769, 2.686, -10.24], [-3.104, -0.004, -10.232], [-10.871, -0.898, -9.654], [-1.556, 4.478, -9.658], [-9.317, 1.791, -9.657], [-7.765, -0.901, -9.668], [-6.212, 1.788, -9.674], [-3.109, 1.789, -9.663], [-4.661, -0.901, -9.671], [-0.001, 1.791, -7.759], [-1.553, 4.481, -7.762], [-9.318, 1.792, -7.761], [-6.211, 1.79, -7.774], [-7.763, -0.899, -7.769], [-3.107, 1.792, -7.766], [-4.661, -0.899, -7.772], [-7.763, 2.688, -7.175], [-3.108, -0.002, -7.175], [-9.316, -0.002, -7.172], [-1.555, 2.688, -7.17], [-0.0, -0.002, -7.168], [-6.212, -0.002, -7.175], [-4.661, 2.688, -7.175], [-9.318, -0.003, -5.274], [-6.211, -0.0, -5.275], [-7.765, 2.689, -5.275], [-3.107, -0.002, -5.275], [-4.66, 2.688, -5.276], [0.0, -0.002, -5.271], [-1.554, 2.688, -5.272], [-0.001, 1.792, -4.68], [-7.764, -0.898, -4.681], [-9.318, 1.791, -4.681], [-4.66, -0.898, -4.682], [-6.213, 1.793, -4.681], [-1.554, 4.482, -4.681], [-3.107, 1.792, -4.681], [0.0, 1.793, -2.781], [-7.765, -0.897, -2.781], [-9.318, 1.793, -2.781], [-4.659, -0.897, -2.781], [-6.212, 1.793, -2.781], [-1.553, 4.483, -2.781], [-3.106, 1.793, -2.781], [-9.318, 0.0, -2.193], [-6.212, 0.0, -2.193], [-7.765, 2.69, -2.193], [-3.106, 0.0, -2.193], [-4.659, 2.69, -2.193], [0.0, 0.0, -2.193], [-1.553, 2.69, -2.193], [-9.318, 0.0, -0.294], [-6.212, 0.0, -0.294], [-7.765, 2.69, -0.294], [-3.106, 0.0, -0.294], [-4.659, 2.69, -0.294], [0.0, 0.0, -0.294], [-1.553, 2.69, -0.294], [0.0, 1.793, 0.294], [-7.765, -0.897, 0.294], [-9.318, 1.793, 0.294], [-4.659, -0.897, 0.294], [-6.212, 1.793, 0.294], [-1.553, 4.483, 0.294], [-3.106, 1.793, 0.294], [0.0, 1.793, 2.193], [-7.765, -0.897, 2.193], [-9.318, 1.793, 2.193], [-4.659, -0.897, 2.193], [-6.212, 1.793, 2.193], [-1.553, 4.483, 2.193], [-3.106, 1.793, 2.193], [-9.318, 0.0, 2.781], [-6.212, 0.0, 2.781], [-7.765, 2.69, 2.781], [-3.106, 0.0, 2.781], [-4.659, 2.69, 2.781], [0.0, 0.0, 2.781], [-1.553, 2.69, 2.781], [-9.317, 0.001, 4.694], [-6.212, 0.001, 4.694], [-7.765, 2.69, 4.695], [-3.106, 0.0, 4.694], [-4.658, 2.69, 4.695], [0.0, 0.0, 4.694], [-1.552, 2.689, 4.694], [0.001, 1.793, 5.257], [-7.766, -0.896, 5.256], [-9.319, 1.793, 5.258], [-4.659, -0.895, 5.254], [-6.212, 1.794, 5.256], [-1.552, 4.483, 5.255], [-3.104, 1.794, 5.255], [-1.551, 4.485, 7.177], [-10.868, -0.895, 7.18], [-6.212, 1.795, 7.181], [-7.765, -0.894, 7.179], [-4.659, -0.895, 7.177], [-9.317, 1.794, 7.184], [-3.104, 1.794, 7.179], [-1.55, 2.693, 7.727], [-3.104, -0.0, 7.725], [-9.317, 0.001, 7.734], [-0.0, 0.003, 7.731], [-7.766, 2.694, 7.727], [-4.657, 2.692, 7.721], [-6.212, 0.001, 7.724], [-1.551, 2.692, 9.66], [-3.104, -0.004, 9.661], [-9.314, -0.0, 9.675], [-0.002, 0.005, 9.668], [-7.763, 2.696, 9.666], [-4.659, 2.693, 9.66], [-6.213, 0.004, 9.664], [-3.104, 1.792, 10.208], [-9.32, 1.798, 10.225], [-4.661, -0.891, 10.218], [-7.761, -0.895, 10.235], [-0.003, 1.798, 10.234], [-1.552, 4.482, 10.231], [-6.213, 1.799, 10.197], [-3.12, 1.766, 13.01], [-9.287, 1.794, 13.024], [-4.62, -0.985, 13.06], [-7.782, -0.842, 13.125], [-10.867, -0.93, 13.087], [-1.539, 4.479, 13.088], [-6.199, 1.767, 13.107], [-8.81, 2.637, 15.789], [-6.114, -0.935, 15.689], [-0.68, 3.152, 15.689], [-3.366, 0.897, 15.793], [-6.185, 1.704, 17.208], [-3.376, 3.624, 17.357], [-8.998, -0.14, 17.419], [-0.693, 0.406, 17.419], [-3.764, 0.833, 19.161], [-1.03, 2.836, 19.455], [-6.624, -1.247, 19.119], [-9.365, 2.195, 19.5], [-1.312, 0.155, 21.06], [-9.19, -0.548, 21.086], [-3.963, 3.509, 20.738], [-6.517, 1.4, 20.673]]}, "structure_relaxed_in_r2scan": {"lattice_angstrom": [[0.0, 5.38, 0.0], [-10.871, -2.69, 0.0], [0.261, 1.209, 36.154]], "species": ["In", "In", "In", "In", "In", "In", "In", "N", "N", "N", "N", "N", "N", "N", "Al", "Al", "Al", "Al", "Al", "Al", "Al", "N", "N", "N", "N", "N", "N", "N", "Al", "Al", "Al", "Al", "Al", "Al", "Al", "N", "N", "N", "N", "N", "N", "N", "Al", "Al", "Al", "Al", "Al", "Al", "Al", "N", "N", "N", "N", "N", "N", "N", "Al", "Al", "Al", "Al", "Al", "Al", "Al", "N", "N", "N", "N", "N", "N", "N", "Al", "Al", "Al", "Al", "Al", "Al", "Al", "N", "N", "N", "N", "N", "N", "N", "Al", "Al", "Al", "Al", "Al", "Al", "Al", "N", "N", "N", "N", "N", "N", "N", "Al", "Al", "Al", "Al", "Al", "Al", "Al", "N", "N", "N", "N", "N", "N", "N", "Al", "Al", "Al", "Al", "Al", "Al", "Al", "N", "N", "N", "N", "N", "N", "N", "Al", "Al", "Al", "Al", "Al", "Al", "Al", "In", "In", "In", "In", "In", "In", "In", "In", "In", "In", "In", "In", "In", "In", "In", "In", "In", "In", "In", "In", "In", "In", "In"], "cartesian_positions_angstrom": [[-1.551, 2.602, -12.454], [-10.881, -2.688, -12.447], [-9.322, 0.084, -12.46], [-7.711, 2.681, -12.464], [-3.157, -0.0, -12.46], [-4.673, 2.716, -12.476], [-6.201, -0.016, -12.493], [-10.868, 2.688, -10.215], [-1.55, 2.69, -10.213], [-9.316, -0.002, -10.214], [-4.655, 2.687, -10.228], [-6.211, -0.003, -10.235], [-7.765, 2.688, -10.218], [-3.103, -0.002, -10.214], [-10.867, -0.895, -9.655], [-1.554, 4.481, -9.658], [-9.313, 1.791, -9.656], [-7.762, -0.898, -9.665], [-6.21, 1.789, -9.668], [-3.104, 1.792, -9.659], [-4.658, -0.899, -9.665], [0.001, 1.792, -7.748], [-1.551, 4.483, -7.748], [-9.317, 1.793, -7.748], [-6.21, 1.791, -7.756], [-7.762, -0.897, -7.753], [-3.106, 1.793, -7.75], [-4.66, -0.899, -7.754], [-7.762, 2.69, -7.177], [-3.107, -0.001, -7.176], [-9.315, -0.001, -7.174], [-1.552, 2.689, -7.173], [0.001, -0.001, -7.17], [-6.211, -0.001, -7.175], [-4.659, 2.689, -7.174], [-9.316, -0.0, -5.266], [-6.212, -0.0, -5.267], [-7.763, 2.689, -5.268], [-3.106, -0.001, -5.267], [-4.659, 2.69, -5.267], [0.0, -0.0, -5.264], [-1.553, 2.689, -5.266], [0.001, 1.793, -4.687], [-7.764, -0.898, -4.687], [-9.317, 1.793, -4.687], [-4.659, -0.896, -4.687], [-6.211, 1.793, -4.687], [-1.553, 4.482, -4.687], [-3.106, 1.793, -4.687], [0.0, 1.793, -2.781], [-7.765, -0.897, -2.781], [-9.318, 1.793, -2.781], [-4.659, -0.897, -2.781], [-6.212, 1.793, -2.781], [-1.553, 4.483, -2.781], [-3.106, 1.793, -2.781], [-9.318, 0.0, -2.193], [-6.212, 0.0, -2.193], [-7.765, 2.69, -2.193], [-3.106, 0.0, -2.193], [-4.659, 2.69, -2.193], [0.0, 0.0, -2.193], [-1.553, 2.69, -2.193], [-9.318, 0.0, -0.294], [-6.212, 0.0, -0.294], [-7.765, 2.69, -0.294], [-3.106, 0.0, -0.294], [-4.659, 2.69, -0.294], [0.0, 0.0, -0.294], [-1.553, 2.69, -0.294], [0.0, 1.793, 0.294], [-7.765, -0.897, 0.294], [-9.318, 1.793, 0.294], [-4.659, -0.897, 0.294], [-6.212, 1.793, 0.294], [-1.553, 4.483, 0.294], [-3.106, 1.793, 0.294], [0.0, 1.793, 2.193], [-7.765, -0.897, 2.193], [-9.318, 1.793, 2.193], [-4.659, -0.897, 2.193], [-6.212, 1.793, 2.193], [-1.553, 4.483, 2.193], [-3.106, 1.793, 2.193], [-9.318, 0.0, 2.781], [-6.212, 0.0, 2.781], [-7.765, 2.69, 2.781], [-3.106, 0.0, 2.781], [-4.659, 2.69, 2.781], [0.0, 0.0, 2.781], [-1.553, 2.69, 2.781], [-9.32, 0.0, 4.686], [-6.214, -0.0, 4.686], [-7.767, 2.69, 4.687], [-3.107, -0.0, 4.686], [-4.661, 2.689, 4.687], [-0.001, -0.0, 4.686], [-1.554, 2.69, 4.686], [-0.001, 1.793, 5.268], [-7.768, -0.896, 5.266], [-9.32, 1.793, 5.268], [-4.66, -0.896, 5.265], [-6.215, 1.793, 5.266], [-1.554, 4.483, 5.266], [-3.107, 1.793, 5.265], [-1.556, 4.481, 7.172], [-10.873, -0.898, 7.174], [-6.218, 1.792, 7.172], [-7.77, -0.896, 7.171], [-4.663, -0.896, 7.17], [-9.322, 1.793, 7.175], [-3.108, 1.791, 7.171], [-1.556, 2.688, 7.755], [-3.109, -0.002, 7.754], [-9.322, -0.001, 7.759], [-0.005, -0.001, 7.758], [-7.77, 2.692, 7.754], [-4.662, 2.689, 7.746], [-6.217, -0.002, 7.752], [-1.56, 2.685, 9.664], [-3.112, -0.003, 9.665], [-9.322, 0.001, 9.67], [-0.007, -0.003, 9.667], [-7.77, 2.696, 9.666], [-4.666, 2.687, 9.654], [-6.217, -0.003, 9.664], [-3.114, 1.791, 10.248], [-9.323, 1.796, 10.263], [-4.666, -0.9, 10.258], [-7.77, -0.894, 10.272], [-0.006, 1.792, 10.274], [-1.559, 4.477, 10.272], [-6.219, 1.793, 10.247], [-3.122, 1.801, 13.033], [-9.306, 1.775, 13.039], [-4.623, -0.963, 13.052], [-7.802, -0.855, 13.12], [-10.868, -0.939, 13.065], [-1.556, 4.502, 13.075], [-6.21, 1.773, 13.074], [-8.778, 2.635, 15.792], [-6.099, -0.951, 15.695], [-0.703, 3.163, 15.704], [-3.365, 0.871, 15.794], [-6.166, 1.691, 17.243], [-3.399, 3.586, 17.364], [-8.95, -0.141, 17.407], [-0.693, 0.434, 17.415], [-3.738, 0.81, 19.151], [-1.011, 2.863, 19.436], [-6.595, -1.226, 19.146], [-9.329, 2.212, 19.469], [-1.254, 0.177, 21.05], [-9.155, -0.505, 21.048], [-3.914, 3.506, 20.691], [-6.463, 1.43, 20.644]]}}, {"contact_face": "(103)", "contact_strains_percent": [-1.6, -4.2], "area_angstrom2": 66.8, "formula": "Al72In36N72", "electron_barrier_eV": 1.85, "hole_barrier_eV": 3.76, "interface_energy_J_per_m2": 1.63, "rough_electron_barrier_at_the_opposite_face_eV": 3.35, "k_mesh": [4, 4, 1], "largest_force_eV_per_angstrom": 0.096, "relaxation_settled": true, "thickest_mixed_layer_angstrom": 0.0, "contact_atoms": 36, "contact_atoms_over_3.6_angstrom_from_the_semiconductors": 20, "structure_from_the_learned_potential": {"lattice_angstrom": [[6.212, 0.0, 0.0], [0.0, 10.759, 0.0], [-1.453, 5.277, 36.749]], "species": ["In", "In", "In", "In", "In", "In", "In", "In", "In", "In", "In", "In", "N", "N", "N", "N", "N", "N", "N", "N", "Al", "Al", "Al", "Al", "Al", "Al", "Al", "Al", "N", "N", "N", "N", "N", "N", "N", "N", "Al", "Al", "Al", "Al", "Al", "Al", "Al", "Al", "N", "N", "N", "N", "N", "N", "N", "N", "Al", "Al", "Al", "Al", "Al", "Al", "Al", "Al", "N", "N", "N", "N", "N", "N", "N", "N", "Al", "Al", "Al", "Al", "Al", "Al", "Al", "Al", "N", "N", "N", "N", "N", "N", "N", "N", "Al", "Al", "Al", "Al", "Al", "Al", "Al", "Al", "N", "N", "N", "N", "N", "N", "N", "N", "Al", "Al", "Al", "Al", "Al", "Al", "Al", "Al", "N", "N", "N", "N", "N", "N", "N", "N", "Al", "Al", "Al", "Al", "Al", "Al", "Al", "Al", "N", "N", "N", "N", "N", "N", "N", "N", "Al", "Al", "Al", "Al", "Al", "Al", "Al", "Al", "N", "N", "N", "N", "N", "N", "N", "N", "Al", "Al", "Al", "Al", "Al", "Al", "Al", "Al", "In", "In", "In", "In", "In", "In", "In", "In", "In", "In", "In", "In", "In", "In", "In", "In", "In", "In", "In", "In", "In", "In", "In", "In"], "cartesian_positions_angstrom": [[1.293, 7.756, -16.171], [4.291, 7.964, -17.164], [4.76, 2.007, -15.527], [1.588, 2.641, -15.506], [1.558, 8.05, -12.475], [4.643, 8.003, -12.485], [0.063, 0.07, -12.407], [3.094, -0.014, -12.47], [1.552, 2.706, -12.469], [4.646, 2.692, -12.476], [3.097, 5.37, -12.495], [-0.005, 5.376, -12.499], [0.0, -0.005, -10.21], [3.105, -0.008, -10.23], [1.552, 8.066, -10.227], [4.66, 8.069, -10.248], [1.552, 2.688, -10.238], [4.657, 2.684, -10.238], [3.104, 5.379, -10.254], [-0.004, 5.379, -10.245], [4.655, 9.854, -9.657], [1.557, 9.852, -9.647], [3.105, 1.788, -9.662], [-0.002, 1.796, -9.652], [-0.0, 7.169, -9.665], [3.105, 7.17, -9.666], [1.55, 4.485, -9.67], [4.658, 4.481, -9.672], [4.659, 9.859, -7.761], [1.554, 9.861, -7.755], [3.105, 1.792, -7.764], [0.0, 1.794, -7.759], [6.21, 7.171, -7.766], [3.108, 7.17, -7.768], [1.553, 4.483, -7.77], [4.657, 4.482, -7.77], [6.212, -0.002, -7.169], [3.106, 10.758, -7.168], [4.659, 8.066, -7.17], [1.553, 8.065, -7.172], [4.657, 2.69, -7.172], [1.554, 2.691, -7.171], [3.106, 5.378, -7.174], [6.211, 5.378, -7.176], [-0.001, -0.001, -5.272], [3.106, -0.001, -5.271], [1.553, 2.689, -5.273], [6.211, 5.378, -5.276], [4.658, 2.689, -5.274], [3.106, 5.378, -5.275], [1.553, 8.067, -5.274], [4.658, 8.068, -5.273], [4.659, 9.861, -4.68], [1.553, 9.861, -4.681], [6.211, 1.792, -4.681], [4.659, 4.482, -4.681], [3.106, 1.792, -4.68], [1.552, 4.483, -4.681], [6.212, 7.171, -4.681], [3.106, 7.171, -4.681], [4.659, 9.863, -2.781], [1.553, 9.863, -2.781], [6.212, 1.793, -2.781], [4.659, 4.483, -2.781], [3.106, 1.793, -2.781], [1.553, 4.483, -2.781], [6.212, 7.173, -2.781], [3.106, 7.173, -2.781], [0.0, 0.0, -2.193], [3.106, 0.0, -2.193], [1.553, 2.69, -2.193], [6.212, 5.38, -2.193], [4.659, 2.69, -2.193], [3.106, 5.38, -2.193], [1.553, 8.069, -2.193], [4.659, 8.069, -2.193], [0.0, 0.0, -0.294], [3.106, 0.0, -0.294], [1.553, 2.69, -0.294], [6.212, 5.38, -0.294], [4.659, 2.69, -0.294], [3.106, 5.38, -0.294], [1.553, 8.069, -0.294], [4.659, 8.069, -0.294], [4.659, 9.863, 0.294], [1.553, 9.863, 0.294], [6.212, 1.793, 0.294], [4.659, 4.483, 0.294], [3.106, 1.793, 0.294], [1.553, 4.483, 0.294], [6.212, 7.173, 0.294], [3.106, 7.173, 0.294], [4.659, 9.863, 2.193], [1.553, 9.863, 2.193], [6.212, 1.793, 2.193], [4.659, 4.483, 2.193], [3.106, 1.793, 2.193], [1.553, 4.483, 2.193], [6.212, 7.173, 2.193], [3.106, 7.173, 2.193], [0.0, 0.0, 2.781], [3.106, 0.0, 2.781], [1.553, 2.69, 2.781], [6.212, 5.38, 2.781], [4.659, 2.69, 2.781], [3.106, 5.38, 2.781], [1.553, 8.069, 2.781], [4.659, 8.069, 2.781], [-0.0, 0.001, 4.695], [3.106, 0.001, 4.696], [1.553, 2.69, 4.695], [6.212, 5.379, 4.695], [4.659, 2.69, 4.696], [3.106, 5.379, 4.696], [1.553, 8.07, 4.696], [4.659, 8.07, 4.696], [4.659, 9.864, 5.256], [1.552, 9.864, 5.256], [6.212, 1.794, 5.258], [4.659, 4.482, 5.257], [3.106, 1.794, 5.259], [1.553, 4.482, 5.257], [6.212, 7.172, 5.255], [3.106, 7.172, 5.256], [4.66, 4.483, 7.181], [1.553, 4.482, 7.181], [0.001, 1.796, 7.181], [3.106, 1.797, 7.184], [0.0, 7.172, 7.178], [3.106, 7.173, 7.18], [4.661, 9.866, 7.181], [1.552, 9.866, 7.181], [1.552, 2.691, 7.732], [4.661, 2.691, 7.732], [3.106, 5.378, 7.725], [0.001, 5.379, 7.726], [6.212, 10.765, 7.731], [3.106, 10.762, 7.725], [1.552, 8.072, 7.72], [4.66, 8.072, 7.719], [1.55, 2.693, 9.673], [4.662, 2.693, 9.671], [3.106, 5.378, 9.663], [0.0, 5.38, 9.665], [6.212, 0.007, 9.672], [3.106, 10.762, 9.663], [4.661, 8.071, 9.657], [1.551, 8.071, 9.658], [6.21, 1.8, 10.246], [3.106, 1.798, 10.219], [1.552, 4.487, 10.227], [4.658, 4.486, 10.225], [4.658, 9.863, 10.215], [1.553, 9.863, 10.216], [6.211, 7.173, 10.207], [3.106, 7.174, 10.195], [4.663, 4.491, 13.06], [1.556, 4.501, 13.068], [0.016, 1.814, 13.124], [3.118, 1.788, 13.059], [4.696, 9.926, 13.043], [1.574, 9.933, 13.043], [0.019, 7.193, 13.052], [3.121, 7.171, 13.014], [1.584, 2.715, 15.738], [4.598, 2.55, 15.735], [6.325, 11.489, 17.823], [1.511, 6.057, 15.792], [3.243, 11.008, 17.686], [4.656, 6.033, 15.727], [0.022, 9.184, 15.692], [3.122, 8.976, 15.539], [6.085, 4.251, 18.043], [1.611, 8.278, 18.492], [3.079, 5.358, 18.451], [4.762, 8.115, 18.428], [7.112, 5.058, 20.991], [1.616, 10.593, 21.186], [3.904, 4.234, 21.769], [4.569, 10.437, 20.853]]}, "structure_relaxed_in_r2scan": {"lattice_angstrom": [[6.212, 0.0, 0.0], [0.0, 10.759, 0.0], [-1.329, 4.831, 36.386]], "species": ["In", "In", "In", "In", "In", "In", "In", "In", "In", "In", "In", "In", "N", "N", "N", "N", "N", "N", "N", "N", "Al", "Al", "Al", "Al", "Al", "Al", "Al", "Al", "N", "N", "N", "N", "N", "N", "N", "N", "Al", "Al", "Al", "Al", "Al", "Al", "Al", "Al", "N", "N", "N", "N", "N", "N", "N", "N", "Al", "Al", "Al", "Al", "Al", "Al", "Al", "Al", "N", "N", "N", "N", "N", "N", "N", "N", "Al", "Al", "Al", "Al", "Al", "Al", "Al", "Al", "N", "N", "N", "N", "N", "N", "N", "N", "Al", "Al", "Al", "Al", "Al", "Al", "Al", "Al", "N", "N", "N", "N", "N", "N", "N", "N", "Al", "Al", "Al", "Al", "Al", "Al", "Al", "Al", "N", "N", "N", "N", "N", "N", "N", "N", "Al", "Al", "Al", "Al", "Al", "Al", "Al", "Al", "N", "N", "N", "N", "N", "N", "N", "N", "Al", "Al", "Al", "Al", "Al", "Al", "Al", "Al", "N", "N", "N", "N", "N", "N", "N", "N", "Al", "Al", "Al", "Al", "Al", "Al", "Al", "Al", "In", "In", "In", "In", "In", "In", "In", "In", "In", "In", "In", "In", "In", "In", "In", "In", "In", "In", "In", "In", "In", "In", "In", "In"], "cartesian_positions_angstrom": [[1.733, 7.658, -15.653], [3.983, 8.843, -17.711], [4.71, 1.864, -15.336], [1.433, 2.607, -15.67], [1.522, 8.066, -12.484], [4.612, 7.995, -12.473], [0.064, 0.061, -12.428], [3.144, -0.027, -12.433], [1.572, 2.71, -12.474], [4.67, 2.727, -12.436], [3.054, 5.386, -12.426], [-0.008, 5.366, -12.498], [0.004, -0.0, -10.21], [3.11, 0.0, -10.213], [1.554, 8.068, -10.226], [4.661, 8.07, -10.234], [1.554, 2.693, -10.219], [4.66, 2.691, -10.213], [3.103, 5.378, -10.213], [-0.003, 5.379, -10.221], [4.663, 9.858, -9.66], [1.556, 9.854, -9.658], [3.104, 1.797, -9.656], [0.004, 1.797, -9.655], [0.002, 7.167, -9.668], [3.105, 7.176, -9.662], [1.543, 4.484, -9.657], [4.664, 4.488, -9.656], [4.66, 9.861, -7.753], [1.555, 9.862, -7.751], [3.106, 1.792, -7.75], [0.0, 1.793, -7.749], [6.211, 7.174, -7.755], [3.107, 7.173, -7.754], [1.552, 4.483, -7.748], [4.657, 4.482, -7.749], [6.213, -0.001, -7.172], [3.107, 10.759, -7.172], [4.66, 8.069, -7.172], [1.553, 8.068, -7.174], [4.659, 2.69, -7.17], [1.554, 2.691, -7.17], [3.105, 5.38, -7.171], [6.211, 5.381, -7.174], [0.0, 0.001, -5.267], [3.106, 0.001, -5.267], [1.553, 2.691, -5.266], [6.211, 5.381, -5.267], [4.659, 2.691, -5.265], [3.106, 5.381, -5.266], [1.553, 8.07, -5.268], [4.659, 8.07, -5.267], [4.659, 9.863, -4.685], [1.553, 9.862, -4.686], [6.212, 1.794, -4.685], [4.659, 4.484, -4.685], [3.106, 1.794, -4.685], [1.552, 4.484, -4.686], [6.212, 7.173, -4.685], [3.106, 7.173, -4.685], [4.659, 9.863, -2.781], [1.553, 9.863, -2.781], [6.212, 1.793, -2.781], [4.659, 4.483, -2.781], [3.106, 1.793, -2.781], [1.553, 4.483, -2.781], [6.212, 7.173, -2.781], [3.106, 7.173, -2.781], [0.0, 0.0, -2.193], [3.106, 0.0, -2.193], [1.553, 2.69, -2.193], [6.212, 5.38, -2.193], [4.659, 2.69, -2.193], [3.106, 5.38, -2.193], [1.553, 8.069, -2.193], [4.659, 8.069, -2.193], [0.0, 0.0, -0.294], [3.106, 0.0, -0.294], [1.553, 2.69, -0.294], [6.212, 5.38, -0.294], [4.659, 2.69, -0.294], [3.106, 5.38, -0.294], [1.553, 8.069, -0.294], [4.659, 8.069, -0.294], [4.659, 9.863, 0.294], [1.553, 9.863, 0.294], [6.212, 1.793, 0.294], [4.659, 4.483, 0.294], [3.106, 1.793, 0.294], [1.553, 4.483, 0.294], [6.212, 7.173, 0.294], [3.106, 7.173, 0.294], [4.659, 9.863, 2.193], [1.553, 9.863, 2.193], [6.212, 1.793, 2.193], [4.659, 4.483, 2.193], [3.106, 1.793, 2.193], [1.553, 4.483, 2.193], [6.212, 7.173, 2.193], [3.106, 7.173, 2.193], [0.0, 0.0, 2.781], [3.106, 0.0, 2.781], [1.553, 2.69, 2.781], [6.212, 5.38, 2.781], [4.659, 2.69, 2.781], [3.106, 5.38, 2.781], [1.553, 8.069, 2.781], [4.659, 8.069, 2.781], [0.002, 0.003, 4.688], [3.108, 0.002, 4.689], [1.555, 2.692, 4.686], [6.214, 5.383, 4.687], [4.661, 2.692, 4.687], [3.107, 5.383, 4.688], [1.555, 8.073, 4.688], [4.661, 8.073, 4.688], [4.662, 9.866, 5.268], [1.555, 9.866, 5.268], [6.214, 1.795, 5.266], [4.661, 4.485, 5.263], [3.108, 1.796, 5.266], [1.555, 4.484, 5.264], [6.214, 7.176, 5.265], [3.108, 7.176, 5.266], [4.663, 4.486, 7.169], [1.556, 4.484, 7.17], [0.004, 1.798, 7.174], [3.109, 1.797, 7.174], [0.005, 7.179, 7.173], [3.109, 7.18, 7.174], [4.666, 9.867, 7.179], [1.557, 9.868, 7.177], [1.556, 2.693, 7.756], [4.663, 2.695, 7.75], [3.108, 5.384, 7.743], [0.004, 5.384, 7.744], [6.219, 10.768, 7.759], [3.112, 10.765, 7.752], [1.556, 8.077, 7.754], [4.665, 8.074, 7.752], [1.558, 2.696, 9.67], [4.663, 2.701, 9.659], [3.108, 5.39, 9.644], [0.005, 5.39, 9.648], [6.223, 0.017, 9.673], [3.118, 10.77, 9.662], [4.668, 8.076, 9.668], [1.556, 8.082, 9.67], [6.213, 1.813, 10.278], [3.116, 1.804, 10.251], [1.558, 4.498, 10.249], [4.661, 4.5, 10.248], [4.671, 9.872, 10.246], [1.566, 9.877, 10.265], [6.22, 7.172, 10.249], [3.11, 7.176, 10.24], [4.671, 4.489, 12.987], [1.561, 4.514, 12.98], [0.012, 1.866, 13.102], [3.102, 1.818, 13.075], [4.719, 9.93, 12.997], [1.598, 9.964, 13.022], [0.006, 7.194, 13.058], [3.144, 7.192, 12.994], [1.567, 2.982, 15.623], [4.582, 2.524, 15.627], [6.576, 11.816, 17.68], [1.521, 6.276, 15.487], [3.599, 10.988, 17.784], [4.626, 6.043, 15.569], [0.012, 9.44, 15.589], [3.17, 9.131, 15.496], [5.422, 4.22, 18.038], [1.365, 8.848, 18.173], [1.97, 5.856, 18.342], [4.551, 7.753, 18.117], [7.126, 4.643, 21.09], [1.906, 9.806, 21.06], [4.084, 3.577, 21.408], [4.799, 10.076, 20.41]]}}], "notes_on_the_results": {"notes": ["in cell 4 the thin contact has sheared, changed its structure or lost its order, as most atoms in its middle have left its crystal's sites, and the interface energy includes what that gained", "the learned potential has this contact's own cell up to 4% from r²SCAN's, so its choice of cells, and the strain energy that the interface energy rests on, are less sure"]}, "run_times": ["structure search with the learned potential PET-MAD, 6 runs (156 to 203 atoms): 603 to 1,124 s each on 16 vCPUs (AMD EPYC).", "r²SCAN relaxation in our DFT code, 4 runs (156 to 203 atoms): 252 to 503 s each on 16 vCPUs (AMD EPYC, Intel Xeon).", "r²SCAN single point in our DFT code (203 atoms): 1,093 s on 16 vCPUs (AMD EPYC).", "r²SCAN single point in our DFT code, 3 runs (156 to 187 atoms): 142 to 517 s each on 16 vCPUs (AMD EPYC, Intel Xeon)."]}